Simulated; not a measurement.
{"formula": "RbNaThSe3", "space_group": "P2_1/m", "property": "orbital make-up of the electronic states", "method": {"name": "r²SCAN+rVV10, with Löwdin's projections of the states", "program": "our DFT code", "known_error": "In our tests on 61 crystals, our DFT code and VASP agreed within 0.05 eV on a centre and 1 point on a share nine times in ten, but another choice of orbitals often changes a share by 10 to 60% of itself, and typically moves a centre by 0.1 eV, or by 0.3 for an early metal's d and 0.7 for a metal's p."}, "notes": ["Our DFT code projects the states on free atoms' orbitals, made orthogonal by Löwdin's method, and our own script averages over energy, so counts and shares are approximate.", "A shell's centre is the mean energy of the middle 80% of its filled states, over all its element's atoms, and its marks are the means around their 10% and 90% points. Its count includes its share of the bonds, so a formally empty shell has one too.", "Energies are from the valence-band top, and states are counted down to −12 eV, or −17 for Rb 4p, Th 6d and Se 4p. A shell may have gaps between its marks, so its centre is a mean and needn't be a level. Weight in a distant band can pull a mark far out, and the centre too.", "The shares of the highest filled and the lowest empty state are means over any states that are degenerate with them. Those within 0.3 eV can differ, since a flatter band nearby can outweigh that state.", "In reality the 5f states of Th are much changed by spin–orbit coupling and by correlation, which are left out, so their figures are only a rough guide.", "The rest of the states lies in shells that aren't named, such as most elements' outer s, or in no orbital, as between the atoms. Most metals' empty p shells aren't projected on, so their neighbours' counts and shares take in part of that weight.", "The d shell of Th is wide enough to take in part of the neighbours' states, so its weight in the filled states can be too high.", "The f shell of Th is empty in the free atom, so its count is mixed in from other states, and its weight in the filled states depends much on the projection.", "r²SCAN puts the empty f levels of Th too low, so their share of the lowest empty states can be too high.", "These states are calculated without spin–orbit coupling, which would split Rb 4p, Se 4p, Th 5f and Th 6d.", "The remaining notes are on the crystal's structure and ground state.", "The gap in r²SCAN+rVV10 is typically 20 to 30% too narrow, by our tests."], "caution": "The crystal's structure or ground state is in some doubt; see the notes after the results.", "structure": {"cell": {"a": 8.18, "b": 4.368, "c": 10.268, "beta": 93.13}, "sites": [["Rb", "2e", 0.0779, 0.25, 0.1647], ["Na", "2e", 0.7698, 0.25, 0.5037], ["Th", "2e", 0.4146, 0.25, 0.8083], ["Se", "2e", 0.1203, 0.25, 0.6611], ["Se", "2e", 0.4389, 0.25, 0.3304], ["Se", "2e", 0.6945, 0.25, 0.0156]], "relaxed_in": "r²SCAN+rVV10", "starting_structure": "a calculated one from the Alexandria database"}, "values": {"filled_shells": {"Rb 4p": {"electrons_per_atom": 6.0, "centre_eV": -10.15, "lower_mark_eV": -10.7, "upper_mark_eV": -9.9}, "Th 6d": {"electrons_per_atom": 2.3, "centre_eV": null, "lower_mark_eV": null, "upper_mark_eV": -0.8}, "Th 5f": {"electrons_per_atom": 0.6, "centre_eV": -0.92, "lower_mark_eV": -3.8, "upper_mark_eV": -0.3}, "Se 4p": {"electrons_per_atom": 4.8, "centre_eV": -1.28, "lower_mark_eV": -2.6, "upper_mark_eV": -0.3}}, "shares_within_0.3_eV_of_the_valence_band_top_percent": {"Se 4p": 89, "Th 6d": 4, "Th 5f": 4, "the rest": 3}, "shares_within_0.3_eV_of_the_conduction_band_bottom_percent": {"Th 6d": 64, "Th 5f": 12, "Se 4p": 9, "the rest": 14}, "shares_of_the_highest_filled_state_percent": {"Se 4p": 88, "Th 6d": 8, "Th 5f": 3, "the rest": 2}, "shares_of_the_lowest_empty_state_percent": {"Th 6d": 69, "Se 4p": 9, "Th 5f": 4, "the rest": 18}}, "ground_state": {"method": "r²SCAN+rVV10", "program": "our DFT code", "energy_above_hull_meV_per_atom": 53, "magnetic_order": "none"}, "notes_on_the_results": {"notes": ["Part of Th 6d lies far down, among the s bands, which pull its lower mark down to −10.8 eV, and can pull its centre too, which comes out at −2.75 eV, so neither is given as a value.", "The highest energy at which Rb 4p holds most of the states is −9.77 eV, and the next band begins 6.65 eV above that.", "The remaining notes are on the crystal's structure and ground state.", "The crystal's relaxation moved far from the starting structure."]}, "run_times": {"this_property": ["Our DFT code, r²SCAN+rVV10 single point with density of states (12 atoms, 54 k-points, 546-point k-mesh for the density of states): 67 s on 16 vCPUs (Intel Xeon)."]}}